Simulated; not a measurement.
{"series": "Core levels after a step on several surfaces: CoCp(CO)₂ binds at X–H and loses Cp as CpH", "what_changes": "the surface", "about": "These values are gathered from the members' own records, and the series may have further members that aren't given here. A pair of members is compared in the methods that have both. The methods disagree on it if two put it in opposite orders, each by more than any stated margin, and it's otherwise too close to tell if one is within that margin. Signs are counted likewise. A percentage is null where the mean size is within the margin. Agreement between methods doesn't show that they're right.", "quantities": [{"quantity": "Co 2p3/2 binding energy from the clean face's vacuum level, in eV", "methods_and_checks": ["Plane-wave PAW DFT in VASP 6.6.1, as the difference of total energies with and without a core hole, corrected on a surface for the hole's periodic images. Each functional takes the same structure, which r²SCAN+rVV10 in our DFT code relaxed, mostly from a learned potential's proposal. Each element's binding energies are tied to one measured line, so the functionals' agreement on their size shows little, and it's their changes between members that test them. The runs have a frozen core, and on our test molecules r²SCAN's 2p shifts of Al, Si, P and S were on average 6 to 7% larger than all-electron PySCF's, by up to 0.6 eV, and some metals' were off by as large a share or more. A small shift whose initial- and final-state parts nearly cancel can be off by a larger one. A member with unlike atoms of an element gives the sort that its note names. Unless the quantity names an element, that atom can be of another element from one member to the next, as the one that binds comes first. Outside metals each face has its own zero, its vacuum level, so a change of binding energy between faces includes that of their potentials, and spectra wouldn't show it as it stands. Members can differ in their site and coverage, and their own records have the known errors."], "members": [{"member": "Si(100)-(2×1), with one H on each dimer atom", "note": "2p3/2 of Co in C2HCoO2, bonded to H and 2 C, and to 3 Si of the surface; its sort is unchecked against measurements", "r²SCAN": 784.22, "HSE06": 784.08, "PBEsol": 784.14}, {"member": "hydroxylated α-Al₂O₃(0001), with 15.3 bridging OH per nm²", "note": "2p3/2 of Co in C2CoO2, bonded to 2 C, and to 2 O of the surface; its own record has a doubt; its sort is unchecked against measurements. Its energy was slow to settle, probably as electrons drifted into a level that the hole pulls down, so every functional's value may include some or all of that transfer.", "r²SCAN": 784.9, "HSE06": 785.08, "PBEsol": 784.73}], "agreement": {"margin": 0.1, "all methods": {"on_each_member's_sign": {"agree": 2, "disagree": 0}, "on_each_pair's_order": {"agree": 1, "disagree": 0}}, "HSE06 against r²SCAN": {"on_each_member's_sign": {"agree": 2, "disagree": 0}, "on_each_pair's_order": {"agree": 1, "disagree": 0}, "mean_difference": 0.02, "mean_absolute_difference_as_percent_of_the_mean_size": 0.0, "mean_absolute_difference_in_changes_between_members_as_percent_of_their_mean_size": 47.1}, "PBEsol against r²SCAN": {"on_each_member's_sign": {"agree": 2, "disagree": 0}, "on_each_pair's_order": {"agree": 1, "disagree": 0}, "mean_difference": -0.125, "mean_absolute_difference_as_percent_of_the_mean_size": 0.0, "mean_absolute_difference_in_changes_between_members_as_percent_of_their_mean_size": 13.2}}}, {"quantity": "O 1s binding energy from the clean face's vacuum level, in eV", "methods_and_checks": ["Plane-wave PAW DFT in VASP 6.6.1, as the difference of total energies with and without a core hole, corrected on a surface for the hole's periodic images. Each functional takes the same structure, which r²SCAN+rVV10 in our DFT code relaxed, mostly from a learned potential's proposal. Each element's binding energies are tied to one measured line, so the functionals' agreement on their size shows little, and it's their changes between members that test them. The runs have a frozen core, and on our test molecules r²SCAN's 2p shifts of Al, Si, P and S were on average 6 to 7% larger than all-electron PySCF's, by up to 0.6 eV, and some metals' were off by as large a share or more. A small shift whose initial- and final-state parts nearly cancel can be off by a larger one. A member with unlike atoms of an element gives the sort that its note names. Unless the quantity names an element, that atom can be of another element from one member to the next, as the one that binds comes first. Outside metals each face has its own zero, its vacuum level, so a change of binding energy between faces includes that of their potentials, and spectra wouldn't show it as it stands. Members can differ in their site and coverage, and their own records have the known errors."], "members": [{"member": "Si(100)-(2×1), with one H on each dimer atom", "note": "1s of O in C2HCoO2, bonded to C; its sort is unchecked against measurements", "r²SCAN": 537.24, "HSE06": 537.3, "PBEsol": 537.23}, {"member": "hydroxylated α-Al₂O₃(0001), with 15.3 bridging OH per nm²", "note": "1s of O in C2CoO2, bonded to C; its own record has a doubt; its sort is unchecked against measurements. Its energy was slow to settle, probably as electrons drifted into a level that the hole pulls down, so every functional's value may include some or all of that transfer.", "r²SCAN": 537.76, "HSE06": 538.04, "PBEsol": 537.69}], "agreement": {"margin": 0.1, "all methods": {"on_each_member's_sign": {"agree": 2, "disagree": 0}, "on_each_pair's_order": {"agree": 1, "disagree": 0}}, "HSE06 against r²SCAN": {"on_each_member's_sign": {"agree": 2, "disagree": 0}, "on_each_pair's_order": {"agree": 1, "disagree": 0}, "mean_difference": 0.17, "mean_absolute_difference_as_percent_of_the_mean_size": 0.0, "mean_absolute_difference_in_changes_between_members_as_percent_of_their_mean_size": 42.3}, "PBEsol against r²SCAN": {"on_each_member's_sign": {"agree": 2, "disagree": 0}, "on_each_pair's_order": {"agree": 1, "disagree": 0}, "mean_difference": -0.04, "mean_absolute_difference_as_percent_of_the_mean_size": 0.0, "mean_absolute_difference_in_changes_between_members_as_percent_of_their_mean_size": 11.5}}}, {"quantity": "C 1s binding energy from the clean face's vacuum level, in eV", "methods_and_checks": ["Plane-wave PAW DFT in VASP 6.6.1, as the difference of total energies with and without a core hole, corrected on a surface for the hole's periodic images. Each functional takes the same structure, which r²SCAN+rVV10 in our DFT code relaxed, mostly from a learned potential's proposal. Each element's binding energies are tied to one measured line, so the functionals' agreement on their size shows little, and it's their changes between members that test them. The runs have a frozen core, and on our test molecules r²SCAN's 2p shifts of Al, Si, P and S were on average 6 to 7% larger than all-electron PySCF's, by up to 0.6 eV, and some metals' were off by as large a share or more. A small shift whose initial- and final-state parts nearly cancel can be off by a larger one. A member with unlike atoms of an element gives the sort that its note names. Unless the quantity names an element, that atom can be of another element from one member to the next, as the one that binds comes first. Outside metals each face has its own zero, its vacuum level, so a change of binding energy between faces includes that of their potentials, and spectra wouldn't show it as it stands. Members can differ in their site and coverage, and their own records have the known errors."], "members": [{"member": "Si(100)-(2×1), with one H on each dimer atom", "note": "1s of C in C2HCoO2, bonded to O and Co; its own record has a doubt; its sort is unchecked against measurements. Its energy was slow to settle, probably as electrons drifted into a level that the hole pulls down, so every functional's value may include some or all of that transfer.", "r²SCAN": 290.87, "HSE06": 291.33, "PBEsol": 290.84}, {"member": "hydroxylated α-Al₂O₃(0001), with 15.3 bridging OH per nm²", "note": "1s of C in C2CoO2, bonded to O and Co; its own record has a doubt; its sort is unchecked against measurements. Its energy was slow to settle, probably as electrons drifted into a level that the hole pulls down, so every functional's value may include some or all of that transfer.", "r²SCAN": 291.38, "HSE06": 292.01, "PBEsol": 291.29}], "agreement": {"margin": 0.1, "all methods": {"on_each_member's_sign": {"agree": 2, "disagree": 0}, "on_each_pair's_order": {"agree": 1, "disagree": 0}}, "HSE06 against r²SCAN": {"on_each_member's_sign": {"agree": 2, "disagree": 0}, "on_each_pair's_order": {"agree": 1, "disagree": 0}, "mean_difference": 0.545, "mean_absolute_difference_as_percent_of_the_mean_size": 0.2, "mean_absolute_difference_in_changes_between_members_as_percent_of_their_mean_size": 33.3}, "PBEsol against r²SCAN": {"on_each_member's_sign": {"agree": 2, "disagree": 0}, "on_each_pair's_order": {"agree": 1, "disagree": 0}, "mean_difference": -0.06, "mean_absolute_difference_as_percent_of_the_mean_size": 0.0, "mean_absolute_difference_in_changes_between_members_as_percent_of_their_mean_size": 11.8}}}, {"quantity": "shift from the substrate's own line, of a surface atom that the species has changed, in eV", "methods_and_checks": ["Plane-wave PAW DFT in VASP 6.6.1, as the difference of total energies with and without a core hole, corrected on a surface for the hole's periodic images. Each functional takes the same structure, which r²SCAN+rVV10 in our DFT code relaxed, mostly from a learned potential's proposal. Each element's binding energies are tied to one measured line, so the functionals' agreement on their size shows little, and it's their changes between members that test them. The runs have a frozen core, and on our test molecules r²SCAN's 2p shifts of Al, Si, P and S were on average 6 to 7% larger than all-electron PySCF's, by up to 0.6 eV, and some metals' were off by as large a share or more. A small shift whose initial- and final-state parts nearly cancel can be off by a larger one. A member with unlike atoms of an element gives the sort that its note names. Unless the quantity names an element, that atom can be of another element from one member to the next, as the one that binds comes first. Outside metals each face has its own zero, its vacuum level, so a change of binding energy between faces includes that of their potentials, and spectra wouldn't show it as it stands. Members can differ in their site and coverage, and their own records have the known errors."], "members": [{"member": "Si(100)-(2×1), with one H on each dimer atom", "note": "2p3/2 of surface Si bonded to 3 Si, and to Co of the species; its sort is unchecked against measurements", "r²SCAN": 0.21, "HSE06": 0.19, "PBEsol": 0.24}, {"member": "hydroxylated α-Al₂O₃(0001), with 15.3 bridging OH per nm²", "note": "1s of surface O bonded to 2 Al, and to Co of the species; its own record has a doubt; its sort is unchecked against measurements", "r²SCAN": -0.59, "HSE06": -0.69, "PBEsol": -0.45}], "agreement": {"margin": 0.1, "all methods": {"on_each_member's_sign": {"agree": 2, "disagree": 0}, "on_each_pair's_order": {"agree": 1, "disagree": 0}}, "HSE06 against r²SCAN": {"on_each_member's_sign": {"agree": 2, "disagree": 0}, "on_each_pair's_order": {"agree": 1, "disagree": 0}, "mean_difference": -0.06, "mean_absolute_difference_as_percent_of_the_mean_size": 15.0, "mean_absolute_difference_in_changes_between_members_as_percent_of_their_mean_size": 10.0}, "PBEsol against r²SCAN": {"on_each_member's_sign": {"agree": 2, "disagree": 0}, "on_each_pair's_order": {"agree": 1, "disagree": 0}, "mean_difference": 0.085, "mean_absolute_difference_as_percent_of_the_mean_size": 21.2, "mean_absolute_difference_in_changes_between_members_as_percent_of_their_mean_size": 13.7}}}]}